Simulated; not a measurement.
{"formula": "Ca3Pa2MgAs6", "space_group": "C2/m", "property": "orbital make-up of the electronic states", "method": {"name": "r²SCAN+rVV10, with Löwdin's projections of the states", "program": "our DFT code", "known_error": "In our tests on 61 crystals, our DFT code and VASP agreed within 0.05 eV on a centre and 1 point on a share nine times in ten, but another choice of orbitals often changes a share by 10 to 60% of itself, and typically moves a centre by 0.1 eV, or by 0.3 for an early metal's d and 0.7 for a metal's p."}, "notes": ["Our DFT code projects the states on free atoms' orbitals, made orthogonal by Löwdin's method, and our own script averages over energy, so counts and shares are approximate.", "A shell's centre is the mean energy of the middle 80% of its filled states, over all its element's atoms, and its marks are the means around their 10% and 90% points. Its count includes its share of the bonds, so a formally empty shell has one too.", "Energies are from the valence-band top, and states are counted down to −12 eV, or −17 for Pa 6d, As 4s and As 4p. A shell may have gaps between its marks, so its centre is a mean and needn't be a level. Weight in a distant band can pull a mark far out, and the centre too.", "In reality the 5f states of Pa are much changed by spin–orbit coupling and by correlation, which are left out, so their figures are only a rough guide.", "The shares of the highest filled and the lowest empty state are means over any states that are degenerate with them. Those within 0.3 eV can differ, since a flatter band nearby can outweigh that state.", "The rest of the states lies in shells that aren't named, such as most elements' outer s, or in no orbital, as between the atoms. Most metals' empty p shells aren't projected on, so their neighbours' counts and shares take in part of that weight.", "The empty d shell of Ca is projected on for the shares, and not for the counts.", "The d shells of Ca and Pa are wide enough to take in part of the neighbours' states, so their weight in the filled states can be too high.", "The remaining notes are on the crystal's structure and ground state.", "Few compounds of Pa have been made, so a missing competing phase is likelier than usual.", "The gap in r²SCAN+rVV10 is typically 20 to 30% too narrow, by our tests."], "values": {"filled_shells": {"Pa 6d": {"electrons_per_atom": 3.0, "centre_eV": null, "lower_mark_eV": null, "upper_mark_eV": -0.8}, "Pa 5f": {"electrons_per_atom": 1.6, "centre_eV": -0.63, "lower_mark_eV": -2.5, "upper_mark_eV": -0.1}, "As 4s": {"electrons_per_atom": 1.6, "centre_eV": -9.39, "lower_mark_eV": -10.0, "upper_mark_eV": -8.0}, "As 4p": {"electrons_per_atom": 4.1, "centre_eV": -1.35, "lower_mark_eV": -2.8, "upper_mark_eV": -0.3}}, "shares_within_0.3_eV_of_the_valence_band_top_percent": {"As 4p": 65, "Pa 5f": 22, "Ca 3d": 8, "Pa 6d": 3, "the rest": 2}, "shares_within_0.3_eV_of_the_conduction_band_bottom_percent": {"Pa 5f": 72, "Pa 6d": 13, "Ca 3d": 10, "As 4p": 2, "the rest": 3}, "shares_of_the_highest_filled_state_percent": {"Pa 5f": 49, "As 4p": 49, "the rest": 1}, "shares_of_the_lowest_empty_state_percent": {"Pa 6d": 46, "Ca 3d": 32, "Pa 5f": 12, "As 4p": 4, "the rest": 6}}, "structure": {"cell": {"a": 7.15, "b": 12.374, "c": 7.193, "beta": 109.29}, "sites": [["Ca", "2a", 0, 0, 0], ["Ca", "4g", 0, 0.3358, 0], ["Pa", "4h", 0, 0.1672, 0.5], ["Mg", "2d", 0, 0.5, 0.5], ["As", "4i", 0.2374, 0, 0.7318], ["As", "8j", 0.2469, 0.3302, 0.731]], "relaxed_in": "r²SCAN+rVV10", "starting_structure": "a calculated one from the Alexandria database"}, "ground_state": {"method": "r²SCAN+rVV10", "program": "our DFT code", "energy_above_hull_meV_per_atom": 34, "magnetic_order": "none"}, "notes_on_the_results": {"notes": ["Part of Pa 6d lies far down, among the s bands, which pull its lower mark down to −9.6 eV, and can pull its centre too, which comes out at −2.96 eV, so neither is given as a value."]}, "run_times": {"this_property": ["Our DFT code, r²SCAN+rVV10 single point with density of states, 2 runs (12 atoms, 100 k-points, 800-point k-mesh for the density of states): 69 to 79 s each on 16 vCPUs (Intel Xeon).", "Of these, the runs added for the analysis of the shells (methods run: r²SCAN+rVV10) used 18 vCPU-minutes.", "Of these, the runs added for the analysis of the band edges (methods run: r²SCAN+rVV10) used 21 vCPU-minutes.", "A calculation may also rest on runs that weren't added for it."]}}